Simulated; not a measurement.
{"formula": "Nb2Co2InSb", "space_group": "I-42d", "property": "electric field gradients and quadrupole couplings", "method": {"name": "r²SCAN", "program": "dft", "known_error": "In our tests on 74 crystals, 83 quadrupole couplings of various elements lay typically 10% from the measured ones, and within 25% four times in five, though small ones can be far off."}, "notes": ["The gradients are for atoms at rest. Vzz is the tensor's principal value of largest size. A coupling is the size of eQVzz/h, for the isotope's tabulated quadrupole moment Q (Stone, IAEA, INDC(NDS)-0833, 2021).", "Spin–orbit coupling is left out, which can move the gradients at and beside In and Sb. In our tests it moved some heavy elements' by next to nothing, and Bi's in Bi₂Se₃ by over half.", "The remaining notes are on the crystal's structure and ground state.", "In an intermetallic compound, boride, carbide or silicide of a transition metal, the gap in r²SCAN can be too wide as well as too narrow."], "caution": "Some of these results are doubtful; see the notes after them.", "values": {"sites": {"Nb": {"Vzz_1e21_V_per_m2": 2.09, "asymmetry": 0.89, "isotope": "93Nb", "quadrupole_coupling_size_MHz": 16.1, "highest_NQR_line_MHz": 2.51}, "Co": {"Vzz_1e21_V_per_m2": 1.25, "asymmetry": 0.74, "isotope": "59Co", "quadrupole_coupling_size_MHz": 12.7, "highest_NQR_line_MHz": 2.57}, "In": {"Vzz_1e21_V_per_m2": -0.67, "asymmetry": 0.0, "isotope": "115In", "quadrupole_coupling_size_MHz": 12.6, "highest_NQR_line_MHz": 2.1}, "Sb": {"Vzz_1e21_V_per_m2": 1.1, "asymmetry": 0.0, "Vzz_axis": "along c", "isotope": "121Sb", "quadrupole_coupling_size_MHz": 14.4, "highest_NQR_line_MHz": 4.33}}}, "structure": {"cell": {"a": 5.924, "c": 11.856}, "sites": [["Nb", "8c", 0, 0, 0.2473], ["Co", "8d", 0.2622, 0.25, 0.125], ["In", "4a", 0, 0, 0], ["Sb", "4b", 0, 0, 0.5]], "relaxed_in": "r²SCAN", "starting_structure": "a calculated one from the Open Quantum Materials Database"}, "ground_state": {"method": "r²SCAN", "program": "dft", "energy_above_hull_meV_per_atom": 0, "magnetic_order": "none"}, "notes_on_the_results": {"notes": ["By Löwdin's projections, Sb's p orbital along the axis of Vzz holds 1.20 electrons, and the two across it 1.20 each on average. These counts move charge from anions to cations, so they compare only between sites with like neighbours, and to about 0.03 electron. In our tests an imbalance of under 0.2 electron followed the gradient poorly.", "Where the asymmetry is near 1, Vzz's sign and axis say little."]}, "run_times": {"this_property": ["r²SCAN single point with electric field gradients (12 atoms, 200 k-points): 18 s on 4 vCPUs (AMD EPYC).", "r²SCAN single point (12 atoms, 200 k-points): 29 s on 4 vCPUs (AMD EPYC).", "Together these used 3.1 vCPU-minutes."]}}